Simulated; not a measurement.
{"formula": "ZnCo2O4", "space_group": "Fd-3m", "property": "relaxed structure and ground state", "method": {"name": "r²SCAN", "program": "VASP 6.6.1", "in_general": "The crystal is relaxed with density functional theory in VASP, a plane-wave PAW code, using r²SCAN, a meta-GGA functional, with spin. DFT starts from a learned potential's guess (PET-MAD or PET-OMat) where that lies near the starting structure, and from the starting structure too where the guess goes far. A few collinear magnetic orders are tried wherever a moment survives, and the relaxation keeps the starting symmetry unless such an order lowers it. All this is at 0 K, for perfectly ordered crystals, without zero-point energy, spin–orbit coupling, a Hubbard U or long-range dispersion forces. VASP gives the energies, forces and stresses, and our own optimiser moves the atoms and the cell, with the stress corrected for the finite cutoff."}, "structure": {"origin_choice": 2, "cell": {"a": 8.067}, "sites": [["Zn", "8a", 0.125, 0.125, 0.125], ["Co", "16d", 0.5, 0.5, 0.5], ["O", "32e", 0.2641, 0.2641, 0.2641]], "relaxed_in": "r²SCAN", "starting_structure": "a calculated one from the Materials Project", "before_relaxation": {"space_group": "Fd-3m", "origin_choice": 2, "cell": {"a": 8.067}, "sites": [["Zn", "8a", 0.125, 0.125, 0.125], ["Co", "16d", 0.5, 0.5, 0.5], ["O", "32e", 0.2641, 0.2641, 0.2641]]}}, "values": {"volume_Å3_per_atom": 9.37, "density_g_per_cm3": 6.26, "formation_energy_eV_per_atom": -1.496, "cohesive_energy_eV_per_atom": 4.65, "band_gap_eV": 1.64, "least_direct_gap_eV": 1.65, "magnetic_order": "none"}, "notes_on_the_results": {"notes": ["Relaxed ZnCo₂O₄: space group Fd-3m, 14 atoms in the primitive cell, 9.37 Å³ per atom, 6.26 g/cm³", "Neighbours: Zn has 4 O at 1.94 Å [ZnO₄ tetrahedron]. Co has 6 O at 1.91 Å [CoO₆ octahedron, angles 83 to 97°]. O has 3 Co at 1.91 Å and 1 Zn at 1.94 Å. The shortest Co–Co distance is 2.85 Å, Zn–Co 3.34 Å and Zn–Zn 3.49 Å.", "Formation energy: −1.496 eV per atom, from hcp Zn (space group P6_3/mmc), ferromagnetic fcc Co (space group Fm-3m, lower in r²SCAN than its usual form) and O₂ molecules.", "Magnetism: no moments. No lower state came from starting with parallel or opposed spins.", "Band gap (r²SCAN): 1.64 eV, indirect, from X to a point near k = (0.89, 0, 0). At their nearest, the two edges' k-points lie 0.09 Å⁻¹ apart. The least direct gap is 1.65 eV, at a point near k = (0.89, 0, 0). Here k is in the reciprocal axes of the conventional cell."]}, "run_times": {"this_calculation": ["VASP, r²SCAN single point, 8 runs: from 61 s (14 atoms, 3×3×3 k-mesh, light settings) to 29 min (28 atoms, 54 k-points, spin-polarised, light settings) on 4 vCPUs, summing to 95 min.", "The learned potential PET-OMat, finite-difference Hessian to precondition DFT's relaxation (14 atoms): 19 s on 4 vCPUs (AMD EPYC).", "VASP, r²SCAN relaxation (14 atoms, 4×4×4 k-mesh, 2 steps): 3.7 min on 4 vCPUs (Intel Xeon).", "VASP, r²SCAN single point with band energies (14 atoms, 4×4×4 k-mesh, bands at 52 k-points): 7.5 min on 4 vCPUs (Intel Xeon).", "Together these used 7.1 vCPU-hours."]}}